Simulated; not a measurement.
{"material": "amorphous Ge₄₈Se₃₂Te₂₀", "nominal_atomic_percent": {"Ge": 48.0, "Se": 32.0, "Te": 20.0}, "how_its_cells_were_made": "A learned potential (a NEP) cooled 6 melts of about 100 atoms (starting temperature 1200 K) at 0.7 to 2.1 K/ps, under 0.3 GPa, and another, PET-MAD, annealed them. VASP, in r²SCAN+rVV10 without spin, then relaxed each glass's atoms and volume at 0 K. The melts were cooled under a load, which was chosen to bring six trial glasses near their measured densities. So fast a quench leaves more disorder than a real glass has, and the composition may really crystallise or unmix.", "cell": "Number 1 of 6. One cell's values scatter about the glass's.", "atoms_in_the_cell": {"Ge": 48, "Se": 32, "Te": 20}, "structure": {"method": "A learned potential's quench, last relaxed in r²SCAN+rVV10 by our DFT code.", "cubic_cell_side_angstrom": 14.116, "positions_angstrom": {"Ge": [[0.66, 3.4, 10.98], [8.98, 13.63, 7.26], [1.87, 6.4, 3.27], [6.71, 7.0, 6.68], [6.58, 13.12, 13.0], [11.35, 7.09, 5.83], [6.69, 6.73, 2.95], [7.53, 10.76, 12.75], [0.92, 12.39, 0.37], [8.39, 4.69, 12.69], [7.87, 2.11, 11.25], [13.45, 10.78, 8.75], [0.52, 9.44, 4.97], [5.37, 13.89, 8.21], [12.59, 9.19, 11.85], [4.54, 7.86, 13.22], [1.49, 1.4, 7.46], [10.27, 9.63, 3.17], [2.77, 1.83, 10.9], [4.47, 5.25, 12.72], [9.15, 4.62, 8.09], [10.56, 4.9, 4.62], [11.59, 11.35, 7.06], [0.96, 9.35, 7.44], [6.98, 0.19, 2.38], [2.97, 0.56, 3.92], [3.21, 1.56, 0.18], [1.42, 6.78, 12.87], [0.2, 13.14, 12.03], [4.47, 4.23, 5.73], [8.04, 9.45, 0.73], [4.12, 13.46, 13.49], [1.25, 2.21, 5.08], [0.82, 2.6, 1.36], [10.87, 10.61, 13.14], [10.56, 0.44, 3.81], [13.17, 4.09, 7.51], [12.6, 1.68, 4.84], [7.26, 7.36, 10.8], [6.58, 12.47, 4.98], [9.31, 4.25, 2.02], [3.8, 7.82, 5.5], [8.09, 1.77, 6.57], [12.57, 7.16, 8.12], [10.93, 1.78, 13.55], [10.12, 13.43, 10.66], [3.48, 12.52, 7.08], [12.11, 11.32, 2.73]], "Se": [[0.84, 7.07, 8.12], [13.76, 2.05, 8.94], [6.11, 5.34, 10.75], [2.34, 8.89, 13.47], [9.28, 10.59, 11.18], [11.95, 5.23, 9.36], [9.38, 12.77, 5.01], [4.42, 5.85, 3.68], [9.05, 7.1, 12.29], [10.59, 4.28, 14.01], [10.43, 1.9, 11.07], [8.33, 10.91, 2.59], [11.27, 13.6, 8.06], [2.0, 4.45, 5.67], [8.68, 1.91, 3.13], [11.77, 12.83, 12.52], [11.24, 13.34, 1.83], [1.24, 13.12, 7.77], [3.24, 11.67, 0.7], [7.12, 13.8, 10.8], [6.11, 8.73, 5.16], [5.92, 0.7, 5.89], [7.44, 2.79, 8.79], [13.63, 10.47, 1.1], [3.62, 12.37, 4.63], [7.98, 0.4, 0.18], [9.87, 9.02, 5.46], [2.63, 5.85, 11.06], [4.53, 2.52, 12.4], [4.72, 6.07, 7.54], [11.75, 9.01, 9.48], [11.05, 3.11, 6.43]], "Te": [[9.91, 7.72, 1.4], [0.69, 10.42, 11.08], [2.1, 5.25, 0.74], [7.88, 4.92, 5.56], [3.14, 13.28, 11.05], [5.68, 9.49, 11.32], [8.45, 7.7, 8.48], [13.46, 11.87, 4.94], [6.83, 4.69, 0.88], [7.26, 11.6, 7.61], [12.99, 6.83, 12.89], [13.71, 1.87, 13.11], [4.75, 1.95, 2.36], [12.62, 3.49, 2.9], [3.75, 2.31, 8.5], [5.57, 8.77, 1.41], [2.48, 9.2, 3.24], [0.75, 14.09, 2.44], [3.47, 9.97, 7.8], [13.11, 7.6, 3.95]]}}, "density": {"method": "The volume that VASP's r²SCAN+rVV10 gave after the learned potential's quench.", "known_error": "It was about 4% under the measured density in 32 chalcogenide glasses and films.", "g_per_cm3": 5.06}, "thermal_conductivity": {"method": "Calculated by the harmonic theory of Allen and Feldman, in r²SCAN+rVV10 without spin, by our plane-wave PAW DFT code. That relaxed the cell's atoms again at its volume, to 0.003 eV/Å, and found its force constants by perturbation theory, at 300 eV and Γ. They were interpolated to 4×4×4 wavevectors, with the long-ranged forces of the Born charges. A mode's diffusivity sums its couplings to the others by the heat flux, and we gave that sum's delta function a Gaussian's standard deviation of 0.36 meV, which is four spacings of the lower half of the modes. The modes have Bose–Einstein statistics, and the structure is frozen at every temperature. Anharmonicity, the long free paths of sound waves, any electrons' heat and a film's interfaces are left out.", "known_error": "It usually reads low, and it failed its check on changes. For about 35 chalcogenide glasses and films at room temperature, it gave a median of about 0.75 of the measured value, and 0.6 to 1.15 for eight in ten. Most bulk selenides read about 0.7, as did Ge₂Sb₂Te₅, the best-measured film, while one laboratory's films and two Te-rich glasses mostly read high. It followed the changes among bulk Ge–Ga–Se glasses, but among like tellurides it did worse than assuming none. Other temperatures are unchecked, and many such glasses soften or crystallise below 600 K.", "at_300_k_w_per_m_k": 0.201, "along_x_y_and_z_at_300_k_w_per_m_k": [0.217, 0.19, 0.197], "by_temperature_w_per_m_k": {"100 K": 0.182, "150 K": 0.193, "200 K": 0.198, "250 K": 0.2, "300 K": 0.201, "400 K": 0.202, "500 K": 0.203, "600 K": 0.203}}, "dielectric_response": {"method": "Perturbation theory in r²SCAN+rVV10 by our DFT code, on one shifted k-point, with the ions' part from the harmonic modes at Γ. One soft mode can dominate that part in a cell.", "known_error": "These weren't checked against measurements, and defect levels in a quenched cell's gap can inflate them. In 99 chalcogenide cells the electronic constant was a median 6% above that of a method in VASP, and the static one 9%. In this cell, the program warned that the k-points may be too few for this response.", "electronic_dielectric_constant": 14.5, "static_dielectric_constant": 29.7, "mean_born_charges_e": {"Ge": 2.22, "Se": -2.2, "Te": -1.8}}, "notes_on_the_results": {"remarks": ["1 of the 6 melts showed Bragg peaks at first, and ended amorphous only when cooled again, faster."]}, "run_times": ["r²SCAN+rVV10 relaxation, perturbation theory with a field and Allen–Feldman sums in our DFT code (100 atoms): 1,073 s on 16 vCPUs (AMD EPYC)."]}